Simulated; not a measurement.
{"formula": "Ba2SrSeO6", "space_group": "Fm-3m", "property": "band gap", "method": {"name": "HSE06, without phonons or spin–orbit coupling, but for the values that name the coupling", "program": "dft"}, "structure": {"cell": {"a": 8.379}, "sites": [["Ba", "8c", 0.25, 0.25, 0.25], ["Sr", "4a", 0, 0, 0], ["Se", "4b", 0.5, 0.5, 0.5], ["O", "24e", 0.2838, 0, 0]], "relaxed_in": "r²SCAN", "starting_structure": "a calculated one from the Materials Project"}, "values": {"band_gap_eV": 4.57, "gap_type": "direct", "valence_top_at": "Γ", "conduction_bottom_at": "Γ", "least_direct_gap_eV": 4.57, "band_gap_with_spin_orbit_eV": 4.56}, "ground_state": {"method": "r²SCAN", "program": "dft", "energy_above_hull_meV_per_atom": 0, "band_gap_eV": 3.4, "magnetic_order": "none"}, "notes_on_the_results": {"notes": ["The gap with spin–orbit coupling is HSE06's, less the 0.01 eV that the coupling takes from the gap in r²SCAN on this structure."], "on_the_method": {"known_error": "In our tests on crystals other than halides to which it gave 4 to 6 eV, HSE06 missed 14 measured band gaps by 0.4 eV on average, nearly always too narrow, and 28 edges of absorption by as much, either way."}}, "run_times": {"this_property": ["HSE06 single point with band energies (10 atoms, 4×4×4 k-mesh, bands at 1 k-point): 10 s on 16 vCPUs (AMD EPYC).", "r²SCAN+SOC single point with band energies (10 atoms, 4×4×4 k-mesh, with a search for the band edges over many further k-points): 7 s on 16 vCPUs (AMD EPYC).", "Together these used 4.5 vCPU-minutes.", "Of these, the runs added for a study of the band edges with spin–orbit coupling (methods run: r²SCAN+SOC) used 1.9 vCPU-minutes.", "A calculation may also rest on runs that weren't added for it."]}}